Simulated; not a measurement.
{"fragment": "SiH2I2", "formula": "SiH2I2", "covered_by": "Br*, 8 in the cell, or 6.4 a nm²", "face": "tetragonal WSi₂(112)", "about": "Part of a network of reactions for the thermal atomic layer deposition of WSi2 on itself. The slab was cut from the crystal at rev-vdW-DF2's lattice (a = 3.226, c = 7.858 Å), and is 8.4 Å thick, with its lowest 57% of atoms held and Si outermost. In rev-vdW-DF2 it had the lowest surface energy of 19 endings of 9 low-index faces that aren't polar, each in its smallest cell, at chemical potentials midway between those of the film's equilibria with its two neighbouring solids. In rev-vdW-DF2's tests of this slab with Cl, CO and an adatom, a finer k-mesh than the energies' moved an energy of adsorption by up to 0.005 eV (0.3%), a wider cell (where the site was the same) by 0.04 eV (2.4%), and more held layers by 0.09 eV (5.5%), where the percentages are of those energies' mean size. Its outer atoms shift off their symmetric places, in patterns that lie within 0.02 eV a cell of one another. The film is taken to be this form of the crystal, though it may grow in another, or be amorphous.", "method": "Plane-wave PAW DFT in our DFT code. rev-vdW-DF2 made the structures and vibrations, from starts that learned potentials proposed, and r²SCAN+rVV10, optB88-vdW and RPBE are single points on those structures. optB88-vdW is close kin to rev-vdW-DF2, so their agreement shows little. RPBE has no dispersion, so it binds large fragments too weakly, to the slab and to each other. A star marks what is adsorbed. Energies are electronic, with no zero-point energy unless they say so. PET-MAD ran with D3 dispersion. The slab is W24Si60, with its lowest 48 atoms held, in a cell of 1.24 nm² by 27.5 Å, with a dipole correction. Its k-mesh is 2×2 shifted for structures and 3×3 for energies, which are extrapolated from a Gaussian smearing of 0.2 eV. Each energy had a search for lower electronic states. rev-vdW-DF2's also tested for a magnet, and the other methods have spin only where it found one. In a bond or a structure the slab's atoms are marked (s) and the layer's (l), and z is from the slab's highest atom under the layer alone. Atoms count as bonded within 1.22 times the sum of their covalent radii plus 0.1 Å, and hollows of different stacking aren't told apart. Wavenumbers are with the slab held still, so by the reduced mass the stretch of a bond to one of its atoms is too low, by up to about half where that atom is much the lighter. The layer is held still too, so the stretch of a heavy atom's bond to one of its light atoms can be several times too low. The layer's copies are spectators, and whatever the equation names is added to them. Every structure has that same count, which stay whole on the slab but are arranged anew, and its energy is taken against the layer alone, as its own search arranged it, which needn't be the lowest way. What is added can squeeze the spectators into the rest of a small cell, which can cost more than on a wide face at this coverage. Only a metal atom that is added, bare or in a complex, may bond to spectators, and not if one of its ligands is their like. Any other bond to one counts as another species, and so as another step. Whether such a layer would form, or last at a process's temperature, isn't tested here.", "the_layer_alone_in_rev-vdW-DF2": {"copies_by_their_bonds": {"Br to 1 Si": 6, "Br to 1 Si and 1 W": 2}, "it_rebuilds_the_face": "It moves atoms of the slab by up to about 0.9 Å."}, "known_errors": ["Against 9 binding energies of H, O and small molecules on Ru, Rh and Ir, derived from measurements, the mean absolute error was 0.33 eV (29% of the mean size) in rev-vdW-DF2, 0.49 (43%) in r²SCAN+rVV10, 0.33 (29%) in optB88-vdW and 0.29 (25%) in RPBE. In rev-vdW-DF2, all of them were too strong. RPBE's error is mostly that of NH₃ and two alkanes, which it binds too weakly or not at all. In rev-vdW-DF2, 7 differences between them of over 0.2 eV (0.61 on average) were 25% off, and 100% had the right sign. So rev-vdW-DF2 missed our pass mark (0.2 eV and 25%, with differences under 50% off and 85% right in sign). Trends between faces are barely tested. No measured case had a halogen, a precursor or a large ligand, or was on Mo or a compound.", "That check is of clean faces. Among spectators only two values were checked, water's binding among O on Ru and CO's barrier to burning among O on Rh (with 0.44 of a layer, against the measured 0.5), and the mean absolute error was 0.18 eV (20% of the mean size) in rev-vdW-DF2, 0.33 (37%) in r²SCAN+rVV10, 0.18 (21%) in optB88-vdW and 0.27 (30%) in RPBE. These are too few for a pass.", "A lower arrangement may exist. A fragment that is no step's reactant has seldom had such a start.", "Of 161 random states and tops on covered faces, a search twice as long from another seed found one lower by over 0.1 eV for 29 (18%), by 1.12 eV at most, and only a higher one for 25. It found one for 1 of the 2 that had none.", "In 14 random cases with no spin in the narrower cells, VASP's r²SCAN+rVV10 gave the saddles' heights over their two ends within 0.008 eV of this program's on average (1.0% of their mean size), and 0.04 eV at worst."], "search": "The learned potential PET-MAD relaxed 112 starts, and then 64 changes to the lowest. The starts brought the free molecule down onto the layer or into a hole in it, or took its poses from the clean face, so a lower form may lie behind a barrier. Some were set aside, as one of the slab's atoms left its site (4 starts). Another learned potential relaxed the lowest again. DFT relaxed 5 of the proposed structures.", "reaction": "SiH2I2(g) → SiH2I2*", "its_energy_eV": {"covered": {"rev-vdW-DF2": -0.47, "r²SCAN+rVV10": -0.5, "optB88-vdW": -0.61, "RPBE": 0.27, "range": "0.88 eV, 190% of their mean size (0.14 eV without RPBE)", "signs": "differ, but only by RPBE's"}, "clean": {"rev-vdW-DF2": -0.63, "r²SCAN+rVV10": -0.66, "optB88-vdW": -0.7, "RPBE": 0.18}}, "rise_from_the_clean_face_eV": {"rev-vdW-DF2": 0.16, "r²SCAN+rVV10": 0.16, "optB88-vdW": 0.09, "RPBE": 0.09, "range": "0.07 eV, 56% of their mean size (0.07 eV without RPBE)", "signs": "agree"}, "in_rev-vdW-DF2": {"bonded": "it lies clear of the slab", "bonded_on_the_clean_face": "no bond to the slab", "bonds_to_the_slab_Å": "none, and the nearest contact is 3.59 Å", "own_bonds_Å": {"I1–Si2": 2.46, "Si2–H3": 1.49, "Si2–H4": 1.48, "Si2–I5": 2.46}, "bader_charge_e": 0.02, "bader_charges_e": {"I1": -0.5, "Si2": 2.27, "H3": -0.62, "H4": -0.62, "I5": -0.5}, "work_function_eV": {"the_layer_alone": 5.37, "with_it": 5.47}, "wavenumbers_cm-1": "13 15 23 27 37 80 93 307 370 496 650 750 872 2169 2203", "to_the_nearest_spectators_Å": ["Si2–Br(l) 3.67", "Si2–Br(l) 3.82", "I1–Br(l) 3.93"], "structure_Å": "I1 0.00 0.00 5.52; Si2 -1.90 -0.82 4.19; H3 -1.54 -0.76 2.75; H4 -3.08 0.00 4.54; I5 -2.38 -3.18 4.73; Br(l) -4.97 -1.08 2.21; Br(l) -1.00 2.31 2.19; Br(l) 1.89 -0.85 2.18"}, "notes_on_the_results": {"doubts": ["SiH2I2*, with the layer, moves an atom of the slab by about 0.96 Å, so it doesn't simply lie on the face as that was cut."]}, "run_times": ["a search for a fragment's layers with the learned potential PET-MAD (100 atoms): 1,198 s on 16 vCPUs (AMD EPYC).", "anneals by molecular dynamics, and relaxations with a learned potential, and not DFT (92 atoms): 98 s on one shared H100.", "relaxations with a learned potential, and not DFT, 2 runs (92 to 97 atoms): 2 s each on one shared H100.", "rev-vdW-DF2 relaxation of a slab in our DFT code, 9 runs (92 to 97 atoms): 66 to 316 s each on 16 vCPUs (AMD EPYC, Intel Xeon).", "rev-vdW-DF2 single point on a slab in our DFT code, with a search for lower electronic states, 4 runs (92 to 97 atoms): 29 to 335 s each on 16 vCPUs (AMD EPYC, Intel Xeon).", "a search for a fragment's poses with the learned potential PET-MAD (89 atoms): 413 s on 16 vCPUs (AMD EPYC).", "a search for a fragment's poses among spectators with the learned potential PET-MAD (97 atoms): 624 s on 16 vCPUs (Intel Xeon).", "r²SCAN+rVV10 single point on a slab in our DFT code, with a search for lower electronic states, 2 runs (92 to 97 atoms): 214 to 226 s each on 16 vCPUs (Intel Xeon).", "optB88-vdW single point on a slab in our DFT code, with a search for lower electronic states, 2 runs (92 to 97 atoms): 73 to 75 s each on 16 vCPUs (Intel Xeon).", "RPBE single point on a slab in our DFT code, with a search for lower electronic states, 2 runs (92 to 97 atoms): 48 to 64 s each on 16 vCPUs (Intel Xeon).", "rev-vdW-DF2 force constants of an adsorbate by finite differences in our DFT code (97 atoms): 476 s on 16 vCPUs (AMD EPYC)."]}